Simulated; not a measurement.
{"formula": "K2LiAlP2", "space_group": "Ibam", "property": "point defect", "of": {"defect": "P vacancy"}, "method": {"name": "HSE06 supercell at one k-point, with the atoms held where r²SCAN left them after a search in PBEsol, and corrected for its size", "program": "VASP 6.6.1, with our DFT code for the band gap and the permittivities, and pydefect 0.10.1 for the correction", "known_error": "Seven anion vacancies' levels were 0.5 eV from measured ones on average."}, "notes": ["Charges from +3 to −3 were calculated, in a supercell of 60 atoms whose images lie 12.1 Å apart. There, at one mean-value k-point, away from Γ, VASP relaxed 19 defect structures with PBEsol, and then, with r²SCAN, the best at each charge that the defect held. A relaxation stops, often at its first step in the second functional, once it is predicted to gain under 4 meV more in the first or 8 meV in the second, and that gain is counted. One that runs out of steps may have up to 50 meV left. The size correction (after Kumagai and Oba) uses a static permittivity of 8.3 to 11.1 by axis.", "VASP then ran HSE06 on six of the defect's structures and on the perfect cell, with the atoms held. Those are the states that were stable in r²SCAN or might become so, and the hybrid hasn't tested any other charge. The valence-band top is the perfect cell's highest level, moved by r²SCAN's step from its k-point to the true top, and the gap of 2.6 eV is HSE06's by our DFT code.", "Each charge's spin was chosen at a k-point that splits degenerate levels, and in PBEsol unless another came close there, so a higher one may be the true one.", "The remaining notes are on the crystal's structure and ground state.", "The gap in r²SCAN is typically 20 to 30% too narrow, by our tests."], "caution": "Some of these results are doubtful; see the notes after them.", "values": {"host_band_gap_eV": 2.64, "stable_charges": [2, 1, 0, -1], "transition_levels": [{"charges": "+2/+1", "above_valence_band_eV": 0.33, "below_conduction_band_eV": 2.32}, {"charges": "+1/0", "above_valence_band_eV": 1.82, "below_conduction_band_eV": 0.82}, {"charges": "0/-1", "above_valence_band_eV": 2.58, "below_conduction_band_eV": 0.07}]}, "structure": {"cell": {"a": 6.145, "b": 14.741, "c": 6.092}, "sites": [["K", "8j", 0.2265, 0.1741, 0], ["Li", "4a", 0, 0, 0.25], ["Al", "4b", 0.5, 0, 0.25], ["P", "8j", 0.2207, 0.4114, 0]], "relaxed_in": "r²SCAN", "starting_structure": "a calculated one from the Materials Project"}, "ground_state": {"method": "r²SCAN", "program": "our DFT code", "energy_above_hull_meV_per_atom": 0, "magnetic_order": "none"}, "notes_on_the_results": {"notes": ["As the Fermi level rises through the gap, the defect's charge goes from +2 to +1, then 0, then −1. (+2/+1) lies 0.33 eV above the valence-band top and 2.32 eV below the conduction-band bottom. (+1/0) lies 1.82 eV above the valence-band top and 0.82 eV below the conduction-band bottom. (0/−1) lies 2.58 eV above the valence-band top and 0.07 eV below the conduction-band bottom.", "Counting from the valence-band top, the study from r²SCAN's energies, in the same gap, has (+2/+1) at 0.38 eV; (+1/0) at 1.85 eV; (0/−1) at 2.59 eV.", "At a charge of +2, with one unpaired electron and 57% of the atoms' spin on five P and two Al, its 2 nearest Al (at first 2.42 Å away) move about 0.2 Å outwards, and its 2 nearest Li (at first 2.64 Å away) move about 0.25 Å outwards. At a charge of +1, its 2 nearest Al (at first 2.42 Å away) move by under 0.05 Å on average, and its 2 nearest Li (at first 2.64 Å away) move about 0.15 Å outwards. At a charge of 0, with one unpaired electron and 63% of the atoms' spin on four K, its 2 nearest Al (at first 2.42 Å away) move by under 0.05 Å on average, and its 2 nearest Li (at first 2.64 Å away) move about 0.1 Å outwards. At a charge of −1, with two unpaired electrons and 57% of the atoms' spin on four K and two Al, its 2 nearest Al (at first 2.42 Å away) move about 0.05 Å inwards, and its 2 nearest Li (at first 2.64 Å away) move about 0.05 Å outwards.", "The level (0/−1) lies so near the conduction-band bottom that the charge −1 may not be stable. HSE06 often makes so wide a gap too narrow, by a few tenths of an eV or, in the widest, by over 2 eV, so levels may lie further from one edge or both than is given, and one just inside the true gap may be missed."]}, "run_times": {"this_property": ["Our DFT code, r²SCAN single point (12 atoms, 32 k-points): 4 s on 4 vCPUs (AMD EPYC).", "Our DFT code, HSE06 single point with band energies (12 atoms, 32 k-points, bands at 8 k-points): 2.7 min on 16 vCPUs (Intel Xeon).", "Our DFT code, r²SCAN single point with band energies (12 atoms, 64 k-points, bands at 4 k-points): 10 s on 4 vCPUs (Intel Xeon).", "Our DFT code, r²SCAN DFPT Γ-point phonons, permittivity and Born charges with their ground state (12 atoms, 64 k-points, further k-points of its own for the field's response): 33 s on 4 vCPUs (AMD EPYC).", "pydefect, finite-size charge corrections, 27 runs: 1 to 4 s each on 4 vCPUs, summing to 59 s.", "Its runs, timed or not, include those on the perfect crystal, and the semilocal search for the defect's structures."]}}